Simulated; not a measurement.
{"formula": "MnCr2Se6", "space_group": "C2/m", "property": "magnetocrystalline anisotropy and orbital moments", "method": {"name": "r²SCAN with spin–orbit coupling, in the projected form, by second variation, summed by tetrahedra, without the spins' canting", "program": "dft", "known_error": "On 20 ferromagnetic metals in our tests, given their measured structures and orders, it had the measured easy direction for 16 and the anisotropy constant within a factor of two for 10, but another order can reverse its sign. r²SCAN has no unique form for spins that can tilt. On 60 random magnets with small cells, in the DFT code but with smearing, older PAW data and coarser k-meshes, the spin–orbit part in its multicollinear form, which we trust less, differed from the projected form's by a median of 21%, and had the other sign for 6."}, "notes": ["These values belong to the calculated collinear order, which may well not be the real one, and another order would have others.", "The anisotropy is for 0 K, and includes the dipolar energy. We haven't tested the orbital moments against measurements.", "An element's sites are numbered as they come in the structure.", "The remaining notes are on the crystal's structure and ground state.", "Without a U, r²SCAN+rVV10 can turn an insulating sulfide or selenide with moments into a metal, as r²SCAN did GaV₄S₈ in our tests, though most such metals had no gap in HSE06 either.", "r²SCAN+rVV10 can give a metal moments that are too large, or that the real one lacks, and can choose the wrong order."], "caution": "Some of these results are doubtful; see the notes after them.", "values": {"anisotropy_constant_MJ_per_m3": 0.076, "anisotropy_energy_meV_per_magnetic_atom": 0.029, "easy_axis": "b", "hard_axis": "[1 0 −0.94]", "direction_is_clear_of_the_k_point_error": false, "spin_magnetisation_T": 0.48, "orbital_moments_μB": {"spins along b": {"Mn": 0.029, "Cr": -0.01, "Se1": 0.01, "Se2": 0.01, "Se3": 0.009}, "spins along [0.48 0 1]": {"Mn": 0.026, "Cr": -0.006, "Se1": 0.008, "Se2": 0.008, "Se3": 0.011}}}, "structure": {"cell": {"a": 12.906, "b": 3.535, "c": 8.343, "beta": 104.61}, "sites": [["Mn", "2a", 0, 0, 0], ["Cr", "4i", 0.3315, 0, 0.6628], ["Se", "4i", 0.0285, 0, 0.3052], ["Se", "4i", 0.3072, 0, 0.3591], ["Se", "4i", 0.3628, 0, 0.9713]], "relaxed_in": "r²SCAN+rVV10", "starting_structure": "a calculated one from the Alexandria database"}, "ground_state": {"method": "r²SCAN+rVV10", "program": "dft", "energy_above_hull_meV_per_atom": 17, "magnetic_order": "ferromagnetic"}, "notes_on_the_results": {"notes": ["Spin–orbit coupling is added to the collinear state by second variation. In r²SCAN the spin moments within atomic spheres are Mn 3.23, Cr 2.69, Se1 −0.22, Se2 −0.20, Se3 −0.19 μB. The magnetic atoms are taken to be those of Mn and Cr.", "The easiest direction comes out as b. Spins along [0.48 0 1] cost 0.0292 meV per magnetic atom more, and along [1 0 −0.94], the hardest, 0.1613. The barrier between the first two is K = 0.076 MJ/m³, to within about 0.067 from the k-points and how they are summed. K is too near its error, so which direction is easier isn't settled.", "In meV per magnetic atom, the energy along [0.48 0 1] less that along b is made of +0.0308 from spin–orbit coupling in second variation with smearing, −0.0016 from removing the smearing and +0.0001 from the dipolar fields between the atoms (without a sample's shape). Half the change in each element's spin–orbit energy is Mn −0.0109, Cr +0.0232, Se +0.0203. That splits what two elements cause together equally between them, and would add up to the first part if second order were exact.", "Orbital moments are means over a site's atoms, projected on orthogonalised (Löwdin) atomic orbitals, in second variation, and positive where parallel to the atom's spin.", "The anisotropy field 2|K|/M would be 0.398 T and the hardness 0.64, but no field, magnetic hardness or energy product is given as a value, since K's sign isn't settled.", "The dipolar part is summed over the spin density of the run without spin–orbit coupling. It leaves out each atom's field on itself, taking an atom to be all the points that lie nearest to it.", "In its projected form, r²SCAN sees the spin density only along the direction that is being tested, so a tilt of the spins away from that direction has no exchange field. Symmetry lets the spins cant when they lie along some of these directions. The projected form leaves out the energy of that canting, which can exceed the whole anisotropy, and reverse its sign.", "The finest k-mesh has 6,480 points. The directions' energies are summed on it by tetrahedra, which have no smearing but converge more slowly with the k-mesh. The density, the spin and orbital moments and the elements' shares have a Gaussian smearing of 0.1 eV. The PAW data and the cutoff, of 528 eV, are the defaults of the DFT code."]}, "run_times": {"this_property": ["r²SCAN single point (9 atoms, 240 k-points, spin-polarised): 23 s on 8 vCPUs (Intel Xeon).", "NumPy and SciPy, dipolar sum over the spin density: 3 s on 8 vCPUs (Intel Xeon).", "r²SCAN single point with force-theorem magnetic anisotropy, continued from the converged state, 2 runs (9 atoms, 240 k-points, spin-polarised): 3.0 min (1,920-point k-mesh for the non-self-consistent bands) and 7.2 min (6,480-point k-mesh for the non-self-consistent bands) on 8 vCPUs (Intel Xeon).", "Together these used 85 vCPU-minutes."]}}